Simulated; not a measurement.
{"formula": "MgCdS2", "space_group": "I-42d", "property": "dielectric response", "method": {"name": "r²SCAN perturbation theory, at 0 K", "program": "dft", "known_error": "In our tests against measurements, in r²SCAN, electronic permittivities of main-group and closed-shell compounds were typically 4% too high (65 crystals), and static ones under 20 were 4% off (85, mostly measured at room temperature)."}, "notes": ["The indices and the reflectance, at normal incidence, hold well below the gap and above the vibrations, and the polarisability is by Clausius and Mossotti's relation. A single permittivity is a mean over directions, and the single index and the reflectance follow from the mean electronic permittivity. The principal indices are listed lowest first, and the birefringence is their spread.", "Tensors have x along a and y in the plane of a and b, and a Born tensor is that of the atom at its site's listed position, with a row for each direction of the field.", "The listed frequencies are harmonic, at Γ and transverse, with each degenerate set given once. Stability away from Γ wasn't calculated.", "The static permittivity is for a cell that keeps its shape, so it leaves out any part from a piezoelectric strain.", "The remaining notes are on the crystal's structure and ground state.", "The gap in r²SCAN is typically 20 to 30% too narrow, by our tests."], "values": {"static_permittivity": 7.49, "electronic_permittivity": 4.5, "ionic_permittivity": 2.99, "refractive_index": 2.12, "principal_refractive_indices": [2.121, 2.122, 2.122], "birefringence": 0.001, "reflectance_below_the_gap": 0.129, "electronic_polarisability_Å3_per_formula_unit": 12.3, "static_permittivity_tensor": [[7.46, 0, 0], [0, 7.46, 0], [0, 0, 7.56]], "electronic_permittivity_tensor": [[4.5, 0, 0], [0, 4.5, 0], [0, 0, 4.5]], "born_charges_e": [{"site": "Mg", "mean": 1.92, "tensor": [[1.95, 0.18, 0], [-0.18, 1.95, 0], [0, 0, 1.86]]}, {"site": "Cd", "mean": 2.1, "tensor": [[2.08, -0.16, 0], [0.16, 2.08, 0], [0, 0, 2.16]]}, {"site": "S", "mean": -2.01, "tensor": [[-2.02, 0, 0], [0, -2.0, 0.05], [0, 0.05, -2.01]]}], "infrared_active_frequencies_cm-1": [68, 99, 130, 206, 260, 260, 320, 340, 350], "permittivity_that_each_adds": [0.02, 0.18, 0.2, 0.35, 0.55, 0.41, 0.57, 0.43, 0.29], "other_optical_frequencies_cm-1": [84, 245, 273, 273, 289, 341], "highest_polar_longitudinal_frequency_cm-1": 395}, "structure": {"cell": {"a": 5.763, "c": 11.54}, "sites": [["Mg", "4a", 0, 0, 0], ["Cd", "4b", 0, 0, 0.5], ["S", "8d", 0.2351, 0.25, 0.125]], "relaxed_in": "r²SCAN", "starting_structure": "a calculated one from the Alexandria database"}, "ground_state": {"method": "r²SCAN", "program": "dft", "energy_above_hull_meV_per_atom": 16, "magnetic_order": "none"}, "notes_on_the_results": {"notes": ["Of the 2.99 that the ions add to the mean permittivity, 0.57 comes from the vibration at 320 cm⁻¹ (kinetic energy 64% Mg and 36% S), 0.55 from that at 260 cm⁻¹ (83% S and 11% Cd) and 0.43 from that at 340 cm⁻¹ (53% Mg and 47% S). The lowest vibration that adds 0.1 or more is at 99 cm⁻¹ (34% S, 33% Cd and 33% Mg), and adds 0.18. The polar vibrations' mean frequency, weighted by what each adds and taken over inverse squares, is 215 cm⁻¹. That leaves out those under 99 cm⁻¹, which together add only 0.02.", "The lowest optical vibration's kinetic energy is 82% Cd and 14% S, and the highest one's 51% S and 49% Mg."]}, "run_times": {"this_property": ["r²SCAN DFPT Γ-point phonons, permittivity and Born charges with their ground state (8 atoms, 75 k-points, further k-points of its own for the field's response): 14 s on 16 vCPUs (AMD EPYC)."]}}